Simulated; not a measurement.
{"material": "amorphous SiO₂/largely crystalline HfO₂ with an oxide layer of 50% Mg and 50% Y", "family": "dipole layers between amorphous silica and largely crystalline hafnia", "design": {"dopant": "Mg", "codopant": "Y", "share": 50}, "added_cations_1e14_per_cm2": {"Mg": 3.63, "Y": 3.63}, "method": "Learned potentials made this structure. NEP89 quenched the two films, and PET-MAD relaxed them, and then, with every mass set to 25 u, melted the middle of the stack at 5000 K, held it at 3200 K for 4.5 ps, cooled it to 1400 K in 9 ps and then to 100 K, and relaxed it. r²SCAN in our DFT code at 500 eV (PAW, Γ point, dipole correction) then relaxed it for up to 12 steps, towards 0.12 eV/Å. Atoms tagged 0 stayed where the potentials put them, and those tagged 2 moved as one body. The undoped stacks' and crystalline oxides' values were calculated beforehand in our DFT code, with the same PAW files. A threshold shift is the vacuum step of a blank, which is the same stack with a layer of HfO₂, less this stack's.", "check_against_measurements": {"summary": "This method missed its check against measured shifts twice. At first, against the stack with no layer, only three of La, Al, Y, Mg and Sc had the right sign, where four were asked. The blank was brought in after that, and Ti, Ta, Sr and three lanthanides were tried, the last with Y standing in for them in the melt. Differences between layers were then 0.32 V off (root mean square), where 0.25 was allowed and predicting no change gives 0.44. Against the blank, ten of the 11 shifts were too negative, and two of the three measured as positive weren't reproduced. The most negative shift was about twice the largest reported for it, and for the four new elements with negative measured shifts, differences were no better than predicting none. So the check supports a large change's direction, and not its size. Most measured doses are unknown, and two values are inferred from abstracts. The other elements, and the gap, thickness and energy, are unchecked.", "properties": {"threshold shift": {"bar": "missed, with differences between layers 0.32 V off, where 0.25 was allowed and predicting no change gives 0.44, and two of three measured positive shifts not reproduced", "least_change_taken_as_resolved": "0.75 V"}}}, "limits": "There is no silicon channel, gate metal or fixed charge, and the layer was put at the interface by hand. The potentials have no explicit long-range electrostatics. PET-MAD's energies favour large dipoles more than r²SCAN's do, so it probably exaggerates differences between layers. The slab's free faces can set its gap. The melt's height is fixed by an assumed volume for each oxide, which the added thickness mostly repeats.", "zero_of_the_shifts": "The blank only adds HfO₂ to HfO₂, which should shift nothing, yet its vacuum step lies 0.26 ± 0.05 V from that of the stack with no layer, for an unknown cause. So the zero of these shifts is unsure by about that much, and those from the blank were mostly more negative than the measured ones.", "cells": 128, "threshold_shift_V": {"mean": -0.422, "standard_error": 0.072}, "added_thickness_angstrom": {"mean": 2.022, "standard_error": 0.024}, "slab_gap_r2SCAN_plus_HSE06_opening_eV": {"mean": 4.979, "standard_error": 0.04}, "energy_per_cation_from_crystalline_oxide_eV": {"mean": 0.022, "standard_error": 0.03}, "single_cells_shifts_V": [-0.0, 0.0, -1.16, -1.61, -1.24, -0.65, -1.42, 0.12, -1.28, -0.57, 0.11, -0.11, -0.05, 0.51, 1.67, -1.69, -1.07, -1.74, -0.6, -0.0, -0.4, -1.45, -0.45, -0.67, -0.74, -0.15, -1.74, -0.58, -0.65, 0.1, 0.24, -1.12, 1.06, 0.18, -0.25, -1.93, -1.36, 0.42, -0.4, -0.87, 0.98, 1.81, -0.56, 0.37, -2.03, -0.98, -1.87, 1.42, -0.08, 0.74, -0.24, -0.57, -1.81, -0.9, -0.69, 0.59, -0.61, -0.12, 0.14, -0.8, -0.5, -0.67, -0.32, -0.27, -0.48, -0.62, -0.95, -0.46, -0.91, -0.02, -0.12, 1.48, 1.31, -0.91, 0.09, -1.1, -0.71, 0.24, -1.27, 0.37, -0.74, -0.62, -0.87, -1.51, 0.65, -1.36, 0.16, -0.99, -0.66, -0.79, -0.14, 0.72, 0.33, -0.45, 0.55, -0.05, 0.94, -0.49, 0.17, -2.21, -1.92, -0.2, 0.26, -0.32, -0.83, -0.24, -0.0, -0.46, -0.13, -1.4, 0.55, -0.48, -1.73, -1.22, 0.77, -1.1, 0.7, -0.98, -1.05, -0.62, -0.37, -0.12, 0.58, 0.36, -0.78, -1.24, -1.22, -0.91], "report": "Means over 128 cells, each ± its standard error. Of its oxygens, 53% also bind Si and 54% Hf. Its depths have a standard deviation of 2.2 Å.\nY: effective coordination number 5.2, with Y–O bonds of 2.26 Å. Of its oxygens, 48% also bind Si and 60% Hf. Its depths have a standard deviation of 1.8 Å.\nAgainst the stack with no layer, Si–O–Si bridges change by −3.0 ± 0.2 a cell, and oxygens on just one Si by +6.1 ± 0.4. Against the blank, whose HfO₂ itself opens about two bridges, they change by −1.0 ± 0.2 and +2.0 ± 0.4.\nThickness added to the stack with no layer: +2.02 ± 0.02 Å. The melt was held 2.12 Å taller, by an assumed 29.2 Å³ for each added cation with its oxygen, so this thickness mostly repeats an input.\nGap of the whole slab: 4.98 ± 0.04 eV, against 5.09 in the blank. It is r²SCAN's mean of 3.94 eV, plus the 1.04 eV that HSE06 adds in 4 of the cells.\nIn r²SCAN the highest filled state lies 95% on O, with 36% in the two unmelted outer layers. In r²SCAN the lowest empty state lies 47% on O, 43% on Hf, with 60% in the two unmelted outer layers. A state's shares are as our DFT code divides it among the atoms, and another division would give other shares.\nEnergy to take in a cation from MgO (space group 225, relaxed in r²SCAN in VASP) and Y₂O₃ (space group 206, relaxed in r²SCAN in VASP): +0.02 ± 0.03 eV. It includes what the fast quench leaves in the glass.\nr²SCAN's root mean square force on the melted atoms was 0.18 eV/Å before it relaxed them. The largest force left in a cell has a median of 0.11 eV/Å, and is at most 1.39.", "run_times": ["melt and quench of 2 cells with the learned potential PET-MAD, 64 runs (162 atoms): 3,751 to 5,517 s each on 4 vCPUs (AMD EPYC).", "r²SCAN relaxation in our DFT code, 128 runs (162 atoms): 134 to 1,151 s each on 16 vCPUs (AMD EPYC, Intel Xeon).", "HSE06 single point in our DFT code, 4 runs (162 atoms): 426 to 586 s each on 16 vCPUs (AMD EPYC)."]}